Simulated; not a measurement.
{"formula": "BaAcTcN4", "space_group": "P2_1/m", "property": "spin–orbit splittings at the band edges", "method": {"name": "r²SCAN with spin–orbit coupling", "program": "dft", "known_error": "In our tests on 11 semiconductors with no atom heavier than tellurium, r²SCAN's split-off energies were typically 5% under the measured ones (in Carrier and Wei, arXiv:cond-mat/0403409), while its gaps are usually too narrow, and its spin splittings have had only one test against measurement (Sakano et al., arXiv:1205.3005)."}, "notes": ["The bands, and so the gap, were made self-consistent with spin–orbit coupling, with no atom moved.", "The crystal has an inversion, which with time reversal keeps every level twofold, so no band's spins are split.", "Coordinates of k are in the reciprocal axes of the conventional cell.", "The remaining notes are on the crystal's structure and ground state.", "The gap in r²SCAN is typically 20 to 30% too narrow, by our tests."], "values": {"r²SCAN_gap_without_the_coupling_eV": 2.13, "r²SCAN_gap_with_the_coupling_eV": 2.11, "valence_top_at": "near k = (0.23, 0.33, −0.23)", "conduction_bottom_at": "Γ", "valence_spin_splitting_meV": 0, "valence_spin_splitting_coefficient_α_eV_Å": 0, "conduction_spin_splitting_meV": 0, "conduction_spin_splitting_coefficient_α_eV_Å": 0}, "structure": {"cell": {"a": 6.296, "b": 5.904, "c": 7.58, "beta": 106.76}, "sites": [["Ba", "2e", 0.218, 0.25, 0.4307], ["Ac", "2e", 0.2753, 0.25, 0.9476], ["Tc", "2e", 0.7337, 0.25, 0.8099], ["N", "2e", 0.9027, 0.25, 0.0451], ["N", "2e", 0.919, 0.25, 0.667], ["N", "4f", 0.4474, 0.5072, 0.2281]], "relaxed_in": "r²SCAN", "starting_structure": "a calculated one from the Alexandria database"}, "ground_state": {"method": "r²SCAN", "program": "dft", "energy_above_hull_meV_per_atom": 0, "magnetic_order": "none"}, "notes_on_the_results": {"notes": ["Without the coupling, neither edge is a threefold level that lies clear of the other bands, so no split-off energy is given."]}, "run_times": {"this_property": ["r²SCAN+SOC single point with band energies (14 atoms, 36 k-points, with a search for the band edges over many further k-points): 9.9 min on 16 vCPUs (Intel Xeon)."]}}